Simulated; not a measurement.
{"stack_from_the_bottom_up": "Ir(111) | 4 atomic planes of Ta(110) | Ir(111)", "subject": "The electrical resistance and the adhesion of a thin crystalline layer between two conductors, as at the floor of a via in a chip's wiring.", "series": ["Conductors on both sides of 4 atomic planes of Ta(110) (what changes is the conductor, and with it the match of the lattices)", "Films of Ta(110) between two crystals of Ir(111) (what changes is the film's thickness)", "Liners between two crystals of Ir(111) (what changes is the liner, which is one sheet, a film of about 1 nm, or a few such films)"], "method": {"structure": "Plane-wave PAW r²SCAN in our DFT code, at 0 K, with a smooth cutoff centred on 570 eV and no spin–orbit coupling. The slab has 80 atoms and 38 Å², with vacuum beyond it and a dipole correction. Its crystals share one plane lattice, at which each bulk was relaxed along the normal. Each lead's outer planes keep that bulk's spacing, and the upper ones move as one block. The rest was relaxed with 20 k-points in the plane and 0.2 eV of Gaussian smearing, without spin.", "search": "The learned potentials PET-MAD-XS and PET-MAD proposed forms, in 360 relaxations and short anneals. Those varied each crystal's translation and twin, and the number of each lead's atoms at its face (by whole formula units), which come from or go to its bulk. 2 of 2 independent searches ended within 0.01 J/m² of PET-MAD's lowest. r²SCAN relaxed 3 forms, and the lowest that kept both leads' crystals whole is given. The faces, their terminations and orientation, and the repeat were chosen, and not searched. The interfaces were kept sharp, so mixing and reaction weren't tried.", "resistance": "Landauer transmission at zero bias between two semi-infinite perfect crystals, from plane-wave PAW DFT in our DFT code, in r²SCAN, PBEsol, LAK (the meta-GGA of Lebeda, Aschebrock and Kümmel) and PBEsol+SOC (with spin–orbit coupling), all on one structure. The junction's potential comes from a slab of 140 atoms, with about 15 Å or more of each crystal, k-points that span 38 Å or more, a Gaussian smearing of 0.1 eV and no search for lower electronic states. Each crystal's potential comes from a bulk run of its own. The plane waves fade out smoothly around 570 eV in r²SCAN, 330 eV in PBEsol, 570 eV in LAK and 330 eV in PBEsol+SOC. The conductance per area, G, is averaged over the electrons' energies at 300 K, with the atoms at rest, and is summed over 128 inequivalent k-points in r²SCAN, on a fixed mesh of 18×14. With G₁ and G₂ the perfect crystals' ballistic conductances, the specific resistance is 1/G − (1/G₁ + 1/G₂)/2, a formula that takes the arriving electrons' directions to be randomised. 1 fΩ m² is 10⁻¹⁵ Ω m².", "adhesion": "The work of adhesion parts two materials. A bare lead is left with a perfect, pure face, for which any atoms come from or go to its bulk, and a film stays on its other side. The stack has the same layers from both ends, so only its upper side was parted. Each half keeps the stack's plane lattice, and was shaken and relaxed by r²SCAN, with no search for reconstructions. The energies are single points with 42 k-points and 0.15 eV of smearing, extrapolated to none, each with a search for lower electronic states, which tries other magnetic orders in r²SCAN only. PBEsol and RPBE use r²SCAN's structures, scaled evenly to their own mean volume of the two leads."}, "checks_and_errors": {"resistance": "This method missed its lab check. On sharp joins of 27 pairs of elemental metals, the main method differed from the resistances measured in cold, mostly sputtered multilayers by a factor of 1.8 on average, with 16 too high, and several off by over threefold. A magnet counted by a quarter of the sum of its two spins' resistances. Without the 4 pairs that mix most in those samples the mean factor was 1.6. Where two pairs' measurements differ by over 75%, it ordered them rightly 83% of the time. Through a layer of h-BN it was many orders of magnitude under the one measurement, whose transferred sheet may not have been in clean contact. We found no usable measurement for a conducting liner, a residue or a compound's join. As a second code, SIESTA with TBtrans repeated 88 of our smaller junctions in PBEsol, on the same structures and by the same formula. Of those, 53 had a liner or residue, and 81 were drawn at random. It gave no result on 2 more. It hadn't finished 2 more. Our DFT code's whole resistance differed from SIESTA's by a median 1.9%, and by at most 17%.", "adhesion": "Works of adhesion missed our lab check, on 12 similar pairs, nearly all with Cu. Clean cells at 0 K differed from the measurements, most of which were made hot, by 99% of their size on average (10 too high).", "our_tests_of_these_stacks": "In 12 stacks, longer leads with refined k-points moved the resistance by under 4%, but by 9% through graphene. In eight, denser k-points moved the work by under 1%. Relaxing 4 Å more of each lead moved the work by up to 3%, and the resistance by up to 4% in six joins and by 5, 9 and 21% through three crystalline films. In 11 such stacks drawn at random, a search of twice the effort from another seed found a form over 0.01 J/m² lower once, by 0.08 J/m². The match matters more: Mo(001) | TiN(001) | Mo(001) had about three times the resistance and twice the adhesion with Mo[100] along TiN[110], atom for atom, as with their cube axes aligned, at 8:9 cells.", "limits": "The film has no vacancies or grain boundaries, and its atoms are at rest, so it lacks a real film's own resistivity, and its resistance needn't rise with its thickness. A real liner is often amorphous, off its formula or oxidised. A small repeat has no widely spaced misfit dislocations, and fixes the crystals' orientation and strain."}, "layers_in_r²SCAN": {"lower Ir": {"crystal": "fcc", "surface_cells": 6, "principal_strains_in_the_plane_percent": [0.4, -0.3], "strain_along_the_normal_percent": 0.0}, "Ta": {"crystal": "bcc", "surface_cells": 5, "principal_strains_in_the_plane_percent": [0.5, -0.9], "height_from_its_lowest_atom_to_its_highest_A": 7.03, "mean_and_largest_distance_of_an_atom_from_its_crystal's_site_A": [0.05, 0.11], "least_angle_between_its_closest_rows_and_those_of_the_crystal_below_deg": 19}, "upper Ir": {"crystal": "fcc", "surface_cells": 6, "principal_strains_in_the_plane_percent": [0.4, -0.3], "strain_along_the_normal_percent": 0.0, "least_angle_between_its_closest_rows_and_those_of_the_crystal_below_deg": 19, "orientation": "the lower lead's, turned by 180° about the normal"}, "atoms_added_to_the_lower_and_the_upper_lead's_perfect_face": [0, 0]}, "resistance": {"by_method": {"r²SCAN": {"specific_resistance_fOhm_m2": 1.51, "conductance_per_fOhm_m2": 0.4912, "perfect_crystal's_ballistic_conductance_per_fOhm_m2": 1.9, "percent_of_channels_reflected": 74.1, "change_in_the_resistance_on_every_other_k_point_percent": -1.4}, "PBEsol": {"specific_resistance_fOhm_m2": 1.41, "conductance_per_fOhm_m2": 0.5164, "perfect_crystal's_ballistic_conductance_per_fOhm_m2": 1.92, "percent_of_channels_reflected": 73.1, "change_in_the_resistance_on_every_other_k_point_percent": 2.3}, "LAK": {"specific_resistance_fOhm_m2": 1.58, "conductance_per_fOhm_m2": 0.4722, "perfect_crystal's_ballistic_conductance_per_fOhm_m2": 1.86, "percent_of_channels_reflected": 74.6, "change_in_the_resistance_on_every_other_k_point_percent": -0.4}, "PBEsol+SOC": {"specific_resistance_fOhm_m2": 1.54, "conductance_per_fOhm_m2": 0.4777, "perfect_crystal's_ballistic_conductance_per_fOhm_m2": 1.8, "percent_of_channels_reflected": 73.5, "change_in_the_resistance_on_every_other_k_point_percent": 0.6}}, "range_across_methods_as_percent_of_their_mean": 11.0, "what_it_adds_to_a_via_of_10_by_10_nm_in_r²SCAN_ohm": 15.1}, "adhesion": {"Ta | upper Ir": {"work_of_adhesion_J_m2": {"r²SCAN": 5.73, "PBEsol": 5.79, "RPBE": 4.88}, "work_functions_of_the_parted_faces_in_r²SCAN_eV": {"lower half": 4.87, "upper half": 5.56}}}, "with_copper_for_comparison": {"Cu(111) | 4 atomic planes of Ta(110) | Cu(111)": {"specific_resistance_fOhm_m2": {"r²SCAN": 1.41, "PBEsol": 1.27, "LAK": 1.63}, "work_of_adhesion_J_m2": {"r²SCAN": 3.49, "PBEsol": 3.61, "RPBE": 2.76}}}, "bonds_and_charges_in_r²SCAN": {"lower Ir | Ta": {"spacing_of_the_two_first_layers_A": 2.3, "their_ranges_of_heights_A": [0.14, 0.04], "pairs_of_the_two_materials": {"Ir-Ta": {"shortest_A": 2.51, "within_3.43_A": {"per_nm2": 44.2, "mean_A": 2.9}}}, "atoms_at_the_interface": {"lower Ir": {"Ir": {"atoms": 6, "mean_bader_charge_e": -0.42}}, "Ta": {"Ta": {"atoms": 5, "mean_bader_charge_e": 0.49}}}}, "Ta | upper Ir": {"spacing_of_the_two_first_layers_A": 2.3, "their_ranges_of_heights_A": [0.04, 0.15], "pairs_of_the_two_materials": {"Ta-Ir": {"shortest_A": 2.51, "within_3.43_A": {"per_nm2": 44.2, "mean_A": 2.9}}}, "atoms_at_the_interface": {"Ta": {"Ta": {"atoms": 5, "mean_bader_charge_e": 0.49}}, "upper Ir": {"Ir": {"atoms": 6, "mean_bader_charge_e": -0.42}}}}, "the leads' deeper relaxed planes": {"lower Ir": {"Ir": {"atoms": 12, "mean_bader_charge_e": 0.0}}, "upper Ir": {"Ir": {"atoms": 12, "mean_bader_charge_e": 0.0}}}, "net_bader_charge_e_per_nm2": {"lower Ir": -6.7, "Ta": 13.4, "upper Ir": -6.7}}, "structure": {"about": "The relaxed slab. Its first 12 atoms and its next 12 are perfect crystal, which the lower and the upper lead continue.", "cell_A": [[5.4519, 0.0, 0.0], [1.4045, 7.0578, 0.0], [0.0, 0.0, 43.0]], "atoms_A": [["Ir", 5.461, 3.131, 8.719], ["Ir", 4.112, 5.484, 8.719], ["Ir", 1.358, 0.779, 8.719], ["Ir", 2.735, 3.131, 8.719], ["Ir", 1.386, 5.484, 8.719], ["Ir", 4.084, 0.779, 8.719], ["Ir", 4.1, 3.914, 6.5], ["Ir", 2.751, 6.267, 6.5], ["Ir", 5.45, 1.562, 6.5], ["Ir", 1.374, 3.914, 6.5], ["Ir", 5.477, 6.267, 6.5], ["Ir", 2.724, 1.562, 6.5], ["Ir", 2.874, 4.786, 33.673], ["Ir", 4.223, 2.434, 33.673], ["Ir", 0.12, 0.081, 33.673], ["Ir", 5.6, 4.786, 33.673], ["Ir", 1.497, 2.434, 33.673], ["Ir", 2.846, 0.081, 33.673], ["Ir", 1.513, 5.569, 35.892], ["Ir", 2.862, 3.216, 35.892], ["Ir", 4.211, 0.864, 35.892], ["Ir", 4.239, 5.569, 35.892], ["Ir", 5.588, 3.216, 35.892], ["Ir", 1.485, 0.864, 35.892], ["Ir", 4.124, 0.717, 15.32], ["Ir", 2.695, 3.086, 15.406], ["Ir", 1.459, 5.463, 15.409], ["Ir", 1.37, 0.861, 15.362], ["Ir", 5.372, 3.158, 15.461], ["Ir", 4.105, 5.532, 15.423], ["Ir", 2.755, 1.55, 13.117], ["Ir", 1.369, 3.905, 13.162], ["Ir", 5.505, 6.238, 13.116], ["Ir", 5.446, 1.584, 13.131], ["Ir", 4.083, 3.939, 13.132], ["Ir", 2.764, 6.292, 13.131], ["Ir", 1.372, 2.346, 10.912], ["Ir", 5.47, 4.69, 10.913], ["Ir", 4.132, 7.048, 10.915], ["Ir", 4.097, 2.357, 10.915], ["Ir", 2.736, 4.702, 10.915], ["Ir", -0.005, -0.002, 10.915], ["Ta", 5.732, 5.661, 17.683], ["Ta", 2.794, 6.944, 17.693], ["Ta", 3.827, 1.47, 17.694], ["Ta", 0.96, 2.747, 17.718], ["Ta", 3.357, 4.216, 17.682], ["Ta", 4.288, 6.325, 20.044], ["Ta", 5.352, 0.679, 20.023], ["Ta", 2.376, 2.097, 20.05], ["Ta", 4.842, 3.503, 20.051], ["Ta", 1.815, 4.92, 20.044], ["Ta", 2.788, 7.035, 22.365], ["Ta", 3.868, 1.381, 22.341], ["Ta", 0.885, 2.798, 22.333], ["Ta", 3.31, 4.217, 22.358], ["Ta", 5.783, 5.615, 22.346], ["Ta", 5.312, 0.763, 24.7], ["Ta", 2.447, 2.042, 24.67], ["Ta", 4.843, 3.509, 24.709], ["Ta", 1.767, 4.954, 24.713], ["Ta", 4.28, 6.238, 24.695], ["Ir", 1.411, 2.462, 26.928], ["Ir", 2.861, 0.162, 27.026], ["Ir", 5.594, 4.834, 26.969], ["Ir", 4.184, 2.388, 26.985], ["Ir", 0.164, 0.019, 27.075], ["Ir", 2.949, 4.765, 26.985], ["Ir", 5.572, 3.24, 29.258], ["Ir", 1.485, 0.887, 29.26], ["Ir", 4.253, 5.594, 29.261], ["Ir", 2.858, 3.207, 29.23], ["Ir", 4.245, 0.852, 29.275], ["Ir", 1.542, 5.54, 29.276], ["Ir", 4.224, 4.004, 31.476], ["Ir", 5.586, 1.659, 31.476], ["Ir", 2.888, 6.358, 31.477], ["Ir", 1.506, 3.991, 31.479], ["Ir", 2.86, 1.648, 31.479], ["Ir", 5.621, 6.35, 31.477]]}, "run_times": ["r²SCAN relaxation of a bulk crystal, in our DFT code, 2 runs (1 atoms): 6 to 7 s each on 8 vCPUs (AMD EPYC).", "r²SCAN relaxation of the bulk crystals on their common plane lattice, in our DFT code (1 atoms): 123 s on 8 vCPUs (AMD EPYC).", "search for the stack's forms with the learned potentials PET-MAD-XS and PET-MAD, 2 runs (80 atoms): 215 to 233 s each on 16 vCPUs (AMD EPYC, Intel Xeon).", "r²SCAN relaxation of the stack, in our DFT code, 3 runs (80 atoms): 29 to 61 s each on one H200.", "r²SCAN single point, in our DFT code, in which at least one calculation stopped for want of memory: 431 s on 16 vCPUs (AMD EPYC).", "r²SCAN single point, in our DFT code, 2 runs (50 to 80 atoms): 42 to 66 s each on one H200.", "r²SCAN relaxation of one of the parted halves, in our DFT code (50 atoms): 13 s on one H200.", "PBEsol relaxation of a bulk crystal, in our DFT code (1 atoms): 5 s on 8 vCPUs (AMD EPYC).", "PBEsol single point, in our DFT code, 2 runs (50 to 80 atoms): 23 to 38 s each on one H200.", "RPBE relaxation of a bulk crystal, in our DFT code (1 atoms): 5 s on 8 vCPUs (AMD EPYC).", "RPBE single point, in our DFT code, 2 runs (50 to 80 atoms): 23 to 34 s each on one H200.", "r²SCAN relaxation of one of the parted halves, in our DFT code (30 atoms): 56 s on 16 vCPUs (AMD EPYC).", "r²SCAN single point, in our DFT code (30 atoms): 457 s on 16 vCPUs (AMD EPYC).", "PBEsol single point, in our DFT code (30 atoms): 182 s on 16 vCPUs (AMD EPYC).", "RPBE single point, in our DFT code (30 atoms): 195 s on 16 vCPUs (AMD EPYC).", "r²SCAN transmission in our DFT code (140 atoms): 73 s on one H200.", "PBEsol transmission in our DFT code (140 atoms): 54 s on one H200.", "LAK transmission in our DFT code (140 atoms): 81 s on one H200.", "PBEsol+SOC transmission in our DFT code (140 atoms): 241 s on one H200."]}